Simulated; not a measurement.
{"material": "monolayer HfSe₂ on V(110)", "family": "contacts to monolayer semiconductors", "design": {"channel": "HfSe2", "contact": "V", "face": null}, "system": "monolayer HfSe₂ on V(110)", "channel": "HfSe₂", "contact": "V", "contact_structure": "bcc", "contact_face": "(110)", "method": "One unstrained sheet on a slab of the contact, relaxed in r²SCAN+rVV10 by our DFT code, with 0.1 eV of Gaussian smearing, from a structure that the learned potential PET-MAD had chosen and relaxed. The free sheet's HSE06 band edges, with spin–orbit shifts from r²SCAN in VASP, are placed by the electrostatic potential at the sheet's innermost atoms. The values are the cells' weighted mean.", "check_against_measurements": {"summary": "Against published spectra of 18 monolayers on clean conductors (such as those of Bruix et al.), hole barriers were 0.20 eV off (root mean square, and 0.64 at worst), and the change from one channel to another 0.13 eV off, while three monolayer transistors' electron barriers (Xing et al. and Liu et al.) were 0.16 to 0.63 eV under the calculated ones. The change from one contact to another is much less sure: in those spectra it was 0.23 eV off, no better than predicting no change (0.20), and in devices, mostly of thicker flakes that were calculated as one sheet, it was 0.34 eV off against 0.42, a gain that rests on one laboratory's series, with only 5 of 14 large calculated changes measured at half their size or more. One more measured contact gave no result, as its relaxation didn't settle. A later comparison, with one spectrum each of MoSSe, WSSe, PtTe₂, phosphorene, arsenene and PbI₂ (such as that of Sakano et al.), was worse: their hole barriers were 0.38 eV off (0.73 for phosphorene), and a change of channel 0.41 eV, against 0.73 for predicting none. Beyond those, only the dichalcogenides of Mo and W, PtSe₂, InSe and GaSe were compared. The other properties, the metallic compounds and most of the other contacts weren't.", "properties": {"electron barrier": {"bar": "missed, with an error of 0.23 eV in a change of contact in spectra, against 0.20 for predicting no change, though it met the bar in devices and, over all the spectra, for a change of channel", "least_change_taken_as_resolved": "0.45 eV"}, "hole barrier": {"bar": "missed, with an error of 0.23 eV in a change of contact in spectra, against 0.20 for predicting no change, though it met the bar in devices and, over all the spectra, for a change of channel", "least_change_taken_as_resolved": "0.45 eV"}}, "failed": {"a barrier's change between two contacts, against spectra": "an error in a change of 0.23 eV, against a bar of 0.40 and 0.20 for predicting no change, though it beat that against devices"}}, "limits": "This is an ideal, clean and static contact to an undoped sheet, unlike a metal that is evaporated straight onto one. The free sheet's edges are moved rigidly, which leaves out the contact's screening of the gap and the mixing of their states. Barriers read from transistors can be far lower. Only pure Fe, Co and Ni have spin, and no charge density wave is looked for, though a contact's free top layer can relax into one. The sheet can shift one thin slab's work function by up to about 0.3 eV.", "caution": "Some of these results are doubtful; see the notes after them.", "definitions": "The electron barrier is the sheet's conduction edge less the Fermi level, and the hole barrier the Fermi level less its valence edge. The spacing is between the two facing planes of atoms. The work of separation parts the two without letting either relax.", "free_sheet": {"structure": "1T", "lattice_A": [3.754, 3.754], "ionisation_energy_eV": 5.908, "electron_affinity_eV": 4.772}, "values": {"electron_barrier_eV": 0.211, "hole_barrier_eV": 0.925, "work_function_of_slab_underside_eV": 5.046, "vacuum_level_change_on_adding_sheet_eV": -0.366, "rigid_work_of_separation_J_per_m2": 2.039, "spacing_between_outer_planes_A": 2.031}, "cells": [{"contact_thickness": "5 planes", "contact_strains": [0.0149, -0.0389], "area_A2": 48.83, "weight": 0.5, "values": {"electron_barrier_eV": 0.213, "hole_barrier_eV": 0.923, "work_function_of_slab_underside_eV": 5.043, "vacuum_level_change_on_adding_sheet_eV": -0.357, "rigid_work_of_separation_J_per_m2": 2.036, "spacing_between_outer_planes_A": 2.032}, "largest_force_eV_per_A": 0.016, "structure_from_learned_potential": {"cell_A": [[-0.0, 6.503, 0.0], [-7.509, 0.0, 0.0], [0.0, 0.0, 27.825]], "symbols": ["Hf", "Se", "Se", "Hf", "Se", "Se", "Hf", "Se", "Se", "Hf", "Se", "Se", "V", "V", "V", "V", "V", "V", "V", "V", "V", "V", "V", "V", "V", "V", "V", "V", "V", "V", "V", "V", "V", "V", "V", "V", "V", "V", "V", "V", "V", "V", "V", "V", "V", "V", "V", "V", "V", "V", "V", "V"], "positions_A": [[-4.755, 5.608, 19.241], [-4.676, 7.77, 20.825], [-3.114, 6.899, 17.528], [-6.552, 8.862, 19.375], [-6.784, 11.159, 20.521], [-4.84, 9.997, 17.589], [-1.003, 5.567, 18.384], [-1.013, 7.599, 20.471], [1.158, 6.86, 17.477], [-2.89, 8.93, 19.221], [-2.693, 11.159, 20.489], [-0.88, 9.542, 17.566], [-0.083, -0.011, 15.415], [-0.928, 4.138, 15.424], [-1.884, 1.634, 15.624], [-2.77, 5.645, 15.428], [-3.72, 3.248, 15.394], [-4.688, 0.751, 15.482], [-5.654, 4.89, 15.551], [-6.54, 2.447, 15.724], [-6.101, 0.406, 13.387], [-7.04, 4.471, 13.387], [-0.469, 2.032, 13.387], [-1.408, 6.096, 13.387], [-2.346, 3.658, 13.387], [-3.285, 1.219, 13.387], [-4.224, 5.284, 13.387], [-5.162, 2.845, 13.387], [-4.693, 0.813, 11.219], [-5.632, 4.877, 11.219], [-6.57, 2.439, 11.219], [0.0, 0.0, 11.219], [-0.939, 4.064, 11.219], [-1.877, 1.626, 11.219], [-2.816, 5.69, 11.219], [-3.754, 3.252, 11.219], [-3.285, 1.219, 9.023], [-4.224, 5.284, 9.023], [-5.162, 2.845, 9.023], [-6.101, 0.406, 9.023], [-7.04, 4.471, 9.023], [-0.469, 2.032, 9.023], [-1.408, 6.096, 9.023], [-2.346, 3.658, 9.023], [-1.877, 1.626, 7.0], [-2.816, 5.69, 7.0], [-3.754, 3.252, 7.0], [-4.693, 0.813, 7.0], [-5.632, 4.877, 7.0], [-6.57, 2.439, 7.0], [0.0, 0.0, 7.0], [-0.939, 4.064, 7.0]]}, "structure_after_dft": {"cell_A": [[-0.0, 6.503, 0.0], [-7.509, 0.0, 0.0], [0.0, 0.0, 27.825]], "symbols": ["Hf", "Se", "Se", "Hf", "Se", "Se", "Hf", "Se", "Se", "Hf", "Se", "Se", "V", "V", "V", "V", "V", "V", "V", "V", "V", "V", "V", "V", "V", "V", "V", "V", "V", "V", "V", "V", "V", "V", "V", "V", "V", "V", "V", "V", "V", "V", "V", "V", "V", "V", "V", "V", "V", "V", "V", "V"], "positions_A": [[-4.656, 5.641, 19.128], [-4.642, 7.766, 20.753], [-3.005, 6.919, 17.481], [-6.536, 8.892, 19.35], [-6.682, 11.182, 20.507], [-4.815, 9.972, 17.549], [-0.97, 5.587, 18.541], [-0.976, 7.648, 20.509], [1.143, 6.853, 17.433], [-2.847, 8.932, 19.17], [-2.678, 11.148, 20.505], [-0.836, 9.608, 17.536], [-0.087, 0.024, 15.376], [-0.912, 4.154, 15.376], [-1.868, 1.641, 15.594], [-2.785, 5.616, 15.407], [-3.72, 3.206, 15.33], [-4.678, 0.734, 15.465], [-5.636, 4.911, 15.548], [-6.524, 2.47, 15.649], [-6.101, 0.406, 13.359], [-7.04, 4.471, 13.359], [-0.469, 2.032, 13.359], [-1.408, 6.096, 13.359], [-2.346, 3.658, 13.359], [-3.285, 1.219, 13.359], [-4.224, 5.284, 13.359], [-5.162, 2.845, 13.359], [-4.693, 0.813, 11.216], [-5.632, 4.877, 11.216], [-6.57, 2.439, 11.216], [0.0, 0.0, 11.216], [-0.939, 4.064, 11.216], [-1.877, 1.626, 11.216], [-2.816, 5.69, 11.216], [-3.754, 3.252, 11.216], [-3.285, 1.219, 9.075], [-4.224, 5.284, 9.075], [-5.162, 2.845, 9.075], [-6.101, 0.406, 9.075], [-7.04, 4.471, 9.075], [-0.469, 2.032, 9.075], [-1.408, 6.096, 9.075], [-2.346, 3.658, 9.075], [-1.877, 1.626, 7.047], [-2.816, 5.69, 7.047], [-3.754, 3.252, 7.047], [-4.693, 0.813, 7.047], [-5.632, 4.877, 7.047], [-6.57, 2.439, 7.047], [0.0, 0.0, 7.047], [-0.939, 4.064, 7.047]]}}, {"contact_thickness": "6 planes", "contact_strains": [0.0149, -0.0389], "area_A2": 48.83, "weight": 0.5, "values": {"electron_barrier_eV": 0.21, "hole_barrier_eV": 0.926, "work_function_of_slab_underside_eV": 5.049, "vacuum_level_change_on_adding_sheet_eV": -0.375, "rigid_work_of_separation_J_per_m2": 2.042, "spacing_between_outer_planes_A": 2.031}, "largest_force_eV_per_A": 0.014, "structure_from_learned_potential": {"cell_A": [[-0.0, 6.503, 0.0], [-7.509, 0.0, 0.0], [0.0, 0.0, 29.998]], "symbols": ["Hf", "Se", "Se", "Hf", "Se", "Se", "Hf", "Se", "Se", "Hf", "Se", "Se", "V", "V", "V", "V", "V", "V", "V", "V", "V", "V", "V", "V", "V", "V", "V", "V", "V", "V", "V", "V", "V", "V", "V", "V", "V", "V", "V", "V", "V", "V", "V", "V", "V", "V", "V", "V", "V", "V", "V", "V", "V", "V", "V", "V", "V", "V", "V", "V"], "positions_A": [[-11.337, 6.492, 21.393], [-11.14, 8.719, 22.663], [-9.327, 7.102, 19.739], [-13.199, 9.672, 21.414], [-13.123, 11.833, 22.998], [-11.563, 10.964, 19.7], [-7.489, 6.421, 21.548], [-7.724, 8.72, 22.688], [-5.778, 7.558, 19.762], [-9.451, 9.631, 20.553], [-9.46, 11.662, 22.643], [-7.287, 10.925, 19.649], [0.03, 0.009, 17.9], [-1.022, 4.053, 17.589], [-1.866, 1.7, 17.598], [-2.822, 5.699, 17.798], [-3.709, 3.206, 17.601], [-4.658, 0.809, 17.568], [-5.626, 4.816, 17.654], [-6.592, 2.451, 17.725], [-6.101, 0.406, 15.557], [-7.04, 4.471, 15.557], [-0.469, 2.032, 15.557], [-1.408, 6.096, 15.557], [-2.346, 3.658, 15.557], [-3.285, 1.219, 15.557], [-4.224, 5.284, 15.557], [-5.162, 2.845, 15.557], [-4.693, 0.813, 13.391], [-5.632, 4.877, 13.391], [-6.57, 2.439, 13.391], [0.0, 0.0, 13.391], [-0.939, 4.064, 13.391], [-1.877, 1.626, 13.391], [-2.816, 5.69, 13.391], [-3.754, 3.252, 13.391], [-3.285, 1.219, 11.216], [-4.224, 5.284, 11.216], [-5.162, 2.845, 11.216], [-6.101, 0.406, 11.216], [-7.04, 4.471, 11.216], [-0.469, 2.032, 11.216], [-1.408, 6.096, 11.216], [-2.346, 3.658, 11.216], [-1.877, 1.626, 9.025], [-2.816, 5.69, 9.025], [-3.754, 3.252, 9.025], [-4.693, 0.813, 9.025], [-5.632, 4.877, 9.025], [-6.57, 2.439, 9.025], [0.0, 0.0, 9.025], [-0.939, 4.064, 9.025], [-0.469, 2.032, 7.0], [-1.408, 6.096, 7.0], [-2.346, 3.658, 7.0], [-3.285, 1.219, 7.0], [-4.224, 5.284, 7.0], [-5.162, 2.845, 7.0], [-6.101, 0.406, 7.0], [-7.04, 4.471, 7.0]]}, "structure_after_dft": {"cell_A": [[-0.0, 6.503, 0.0], [-7.509, 0.0, 0.0], [0.0, 0.0, 29.998]], "symbols": ["Hf", "Se", "Se", "Hf", "Se", "Se", "Hf", "Se", "Se", "Hf", "Se", "Se", "V", "V", "V", "V", "V", "V", "V", "V", "V", "V", "V", "V", "V", "V", "V", "V", "V", "V", "V", "V", "V", "V", "V", "V", "V", "V", "V", "V", "V", "V", "V", "V", "V", "V", "V", "V", "V", "V", "V", "V", "V", "V", "V", "V", "V", "V", "V", "V"], "positions_A": [[-11.292, 6.505, 21.346], [-11.12, 8.725, 22.674], [-9.29, 7.186, 19.706], [-13.1, 9.723, 21.313], [-13.094, 11.853, 22.928], [-11.469, 11.001, 19.648], [-7.471, 6.48, 21.516], [-7.628, 8.766, 22.674], [-5.744, 7.557, 19.729], [-9.425, 9.677, 20.695], [-9.417, 11.726, 22.672], [-7.297, 10.932, 19.596], [0.053, 0.037, 17.832], [-1.021, 4.088, 17.544], [-1.848, 1.714, 17.543], [-2.806, 5.708, 17.766], [-3.724, 3.183, 17.585], [-4.659, 0.777, 17.506], [-5.617, 4.805, 17.619], [-6.572, 2.469, 17.716], [-6.101, 0.406, 15.527], [-7.04, 4.471, 15.527], [-0.469, 2.032, 15.527], [-1.408, 6.096, 15.527], [-2.346, 3.658, 15.527], [-3.285, 1.219, 15.527], [-4.224, 5.284, 15.527], [-5.162, 2.845, 15.527], [-4.693, 0.813, 13.391], [-5.632, 4.877, 13.391], [-6.57, 2.439, 13.391], [0.0, 0.0, 13.391], [-0.939, 4.064, 13.391], [-1.877, 1.626, 13.391], [-2.816, 5.69, 13.391], [-3.754, 3.252, 13.391], [-3.285, 1.219, 11.213], [-4.224, 5.284, 11.213], [-5.162, 2.845, 11.213], [-6.101, 0.406, 11.213], [-7.04, 4.471, 11.213], [-0.469, 2.032, 11.213], [-1.408, 6.096, 11.213], [-2.346, 3.658, 11.213], [-1.877, 1.626, 9.083], [-2.816, 5.69, 9.083], [-3.754, 3.252, 9.083], [-4.693, 0.813, 9.083], [-5.632, 4.877, 9.083], [-6.57, 2.439, 9.083], [0.0, 0.0, 9.083], [-0.939, 4.064, 9.083], [-0.469, 2.032, 7.048], [-1.408, 6.096, 7.048], [-2.346, 3.658, 7.048], [-3.285, 1.219, 7.048], [-4.224, 5.284, 7.048], [-5.162, 2.845, 7.048], [-6.101, 0.406, 7.048], [-7.04, 4.471, 7.048]]}}], "notes_on_the_results": {"notes": ["in the slab's own method the sheet's conduction edge lies at +0.04 eV from the Fermi level, so with 0.1 eV of smearing electrons enter that band and hold the Fermi level there; the electron barrier uses HSE06's edge with its spin–orbit shift, which lies at +0.17 eV from that one", "the sheet is bound by over 2 J/m², so mixed states probably fill its gap, and the barriers only say where the free sheet's edges would lie"]}, "run_times": ["starting structure from the learned potential PET-MAD, 2 runs (52 to 60 atoms): 29 to 64 s each on 16 vCPUs (Intel Xeon).", "r²SCAN+rVV10 relaxation in our DFT code, 2 runs (52 to 60 atoms): 215 to 311 s each on 16 vCPUs (AMD EPYC).", "r²SCAN+rVV10 single point in our DFT code, 2 runs (52 to 60 atoms): 197 to 430 s each on 16 vCPUs (Intel Xeon).", "r²SCAN+rVV10 single points on the whole and its two parts in our DFT code, 2 runs (52 to 60 atoms): 170 to 267 s each on 16 vCPUs (AMD EPYC, Intel Xeon)."]}